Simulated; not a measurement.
{"material": "amorphous SiO₂/largely crystalline HfO₂ with an oxide layer of 50% Sn and 50% Zr", "family": "dipole layers between amorphous silica and largely crystalline hafnia", "design": {"dopant": "Zr", "codopant": "Sn", "share": 50}, "added_cations_1e14_per_cm2": {"Sn": 3.63, "Zr": 3.63}, "method": "Learned potentials made this structure. NEP89 quenched the two films, and PET-MAD relaxed them, and then, with every mass set to 25 u, melted the middle of the stack at 5000 K, held it at 3200 K for 4.5 ps, cooled it to 1400 K in 9 ps and then to 100 K, and relaxed it. r²SCAN at 500 eV (PAW, Γ point, dipole correction) then relaxed it for up to 12 steps, towards 0.12 eV/Å. Atoms tagged 0 stayed where the potentials put them, and those tagged 2 moved as one body. The undoped stacks' and crystalline oxides' values were calculated beforehand in the DFT code, with the same PAW files. A threshold shift is the vacuum step of a blank, which is the same stack with a layer of HfO₂, less this stack's.", "check_against_measurements": "This method missed its check: for six elements, differences between mean shifts were 0.32 V off, where 0.25 was allowed and predicting no change gives 0.44. That supports a large change's direction, and not its size. The other quantities are unchecked. No measured shift was compared for Sn. No measured shift was compared for Zr.", "limits": "There is no silicon channel, gate metal or fixed charge, and the layer was put at the interface by hand. The potentials have no explicit long-range electrostatics. PET-MAD's energies favour large dipoles more than r²SCAN's do, so it probably exaggerates differences between layers. The slab's free faces can set its gap. The melt's height is fixed by an assumed volume for each oxide, which the added thickness mostly repeats.", "note": "This is one small glass. Its step scatters from glass to glass by 0.6 to 1.2 V, depending on the layer, so only the mean of many is a prediction. A state's shares are as the DFT code divides it among the atoms, and another division would give other shares.", "zero_of_the_shifts": "The blank only adds HfO₂ to HfO₂, which should shift nothing, yet its vacuum step lies 0.26 ± 0.05 V from that of the stack with no layer, for an unknown cause. So the zero of these shifts is unsure by about that much, and those from the blank were mostly more negative than the measured ones. This layer's mean shift is negative from the blank and positive from the stack with no layer, so the calculation doesn't show which way it moves a threshold.", "threshold_shift_of_all_cells_V": {"mean": -0.092, "standard_error": 0.066, "cells": 121, "mean_from_the_stack_with_no_layer": 0.193}, "r2SCAN": {"vacuum_step_hafnia_less_silica_eV": -1.256, "slab_gap_eV": 3.404, "highest_filled_state_shares": {"O": 0.94, "Si": 0.0, "Hf": 0.06, "Sn": 0.0, "Zr": 0.0}, "lowest_empty_state_shares": {"O": 0.59, "Si": 0.03, "Hf": 0.05, "Sn": 0.28, "Zr": 0.06}, "threshold_shift_V": -0.109, "largest_force_left_eV_per_angstrom": 0.97, "dopants": {"Sn": {"effective_coordination_number": 5.37, "oxygen_bond_angstrom": 2.037, "share_of_its_oxygens_on_Si": 0.32, "share_of_its_oxygens_on_Hf": 0.58}, "Zr": {"effective_coordination_number": 4.91, "oxygen_bond_angstrom": 2.056, "share_of_its_oxygens_on_Si": 0.29, "share_of_its_oxygens_on_Hf": 0.67}}, "Si_O_Si_bridges": 39, "oxygens_on_one_Si": 19, "O_O_bonds": 0}, "structure_from_the_learned_potentials": {"cell_angstrom": [10.5, 10.5, 29.0], "elements": "O O O O O Si Si O Si Si Si Si O O O O O O Si O O O Si O Si Si O Si Si O O O O O O Si O O O O Si O O O O Si Si Si O O O Si Si Si O O O O O O O Si O O O Si O O Si Si O O Hf O O O Hf Hf O O O O Hf O O Hf O O Hf O Hf O O O Hf O O O O O Hf Hf O O O O O O O Hf O O O O O O O Hf Hf Hf Hf O O O O O Hf O O Hf Hf O O Hf Hf O O Hf Hf O Hf Hf O O Sn Sn O O O O O O Sn Sn O O O Zr Zr O O O Zr O O Zr O O", "tags": "000111011101001011000011101100111010001100010100101011000010011110001111122112112121112111222211122221122222211211121122211122222212112112111221111111111111111111111111", "positions_angstrom": [[0.65, 7.372, 8.5], [7.923, 1.244, 8.729], [8.606, 9.774, 5.716], [2.545, 2.843, 12.793], [0.921, 1.386, 11.259], [7.965, 6.661, 9.843], [7.054, 9.508, 6.158], [6.71, 6.894, 10.803], [8.068, 2.832, 9.096], [5.606, 3.63, 10.993], [3.577, 5.791, 7.091], [7.767, 9.648, 13.149], [9.646, 9.429, 8.023], [1.666, 3.479, 5.164], [8.925, 7.935, 9.993], [0.365, 2.667, 7.262], [8.354, 4.406, 12.595], [2.632, 5.827, 11.076], [6.63, 6.561, 6.894], [2.725, 1.775, 6.785], [2.504, 6.864, 6.491], [7.392, 6.573, 8.338], [1.43, 2.889, 11.58], [0.374, 9.451, 10.311], [8.762, 5.254, 17.041], [6.426, 0.661, 8.466], [5.699, 0.422, 9.925], [9.288, 4.184, 11.273], [10.016, 9.482, 6.455], [9.395, 3.806, 5.391], [9.243, 2.946, 10.203], [0.243, 3.912, 11.97], [4.736, 10.373, 12.61], [0.58, 0.2, 6.272], [7.562, 9.887, 14.802], [1.262, 1.297, 7.275], [8.175, 3.65, 7.704], [7.003, 2.709, 5.464], [6.823, 3.451, 9.943], [4.428, 4.055, 9.986], [0.353, 3.848, 6.115], [1.536, 0.612, 8.704], [5.041, 6.431, 7.182], [5.414, 2.23, 11.78], [3.737, 4.37, 6.345], [2.52, 6.671, 12.429], [5.783, 1.675, 5.774], [3.136, 2.977, 5.78], [8.958, 5.45, 10.304], [4.432, 2.27, 5.047], [6.759, 8.354, 13.175], [7.929, 3.869, 6.117], [2.98, 4.718, 9.931], [1.381, 0.197, 10.244], [6.676, 9.743, 7.731], [6.801, 7.912, 5.989], [5.627, 1.62, 7.408], [6.175, 0.134, 5.332], [2.67, 5.803, 13.753], [0.434, 5.36, 6.732], [0.163, 8.031, 6.038], [10.191, 8.504, 9.212], [2.786, 10.158, 10.812], [5.596, 4.784, 12.105], [3.863, 7.69, 12.416], [0.928, 6.899, 6.945], [2.892, 5.455, 8.522], [7.207, 5.324, 6.007], [5.709, 0.655, 11.56], [2.94, 2.98, 14.383], [1.995, 3.464, 10.172], [1.444, 7.911, 12.474], [1.457, 5.569, 15.339], [1.539, 0.178, 21.94], [10.283, 8.283, 23.95], [2.736, 4.001, 19.707], [8.655, 5.36, 19.854], [3.286, 1.594, 22.424], [3.177, 1.23, 20.247], [9.207, 6.449, 18.022], [6.787, 0.224, 23.895], [1.637, 9.844, 14.186], [10.284, 6.843, 22.427], [7.019, 1.8, 15.46], [4.535, 8.905, 18.988], [6.824, 2.761, 18.649], [5.034, 7.957, 22.137], [10.11, 1.657, 15.369], [4.998, 0.403, 19.662], [1.682, 3.573, 15.193], [5.035, 9.431, 23.525], [8.546, 5.429, 21.941], [3.285, 0.225, 23.897], [8.532, 7.955, 22.139], [6.936, 7.928, 15.414], [2.052, 8.975, 17.613], [8.709, 7.362, 14.566], [6.781, 8.283, 23.953], [5.035, 2.709, 22.133], [6.787, 5.474, 23.896], [5.035, 4.18, 23.524], [1.474, 2.284, 19.586], [6.817, 1.458, 20.267], [10.288, 5.474, 23.9], [3.285, 5.476, 23.898], [3.286, 8.285, 23.951], [8.546, 0.177, 21.941], [1.538, 5.428, 21.941], [10.287, 0.223, 23.898], [3.313, 7.471, 18.079], [9.799, 9.215, 19.098], [8.536, 2.706, 22.138], [0.067, 4.038, 19.675], [3.2, 6.594, 20.129], [10.272, 1.415, 20.297], [1.535, 7.956, 22.14], [6.857, 4.251, 20.036], [0.178, 8.213, 17.654], [3.284, 6.845, 22.426], [6.783, 6.844, 22.427], [1.536, 9.43, 23.526], [5.4, 0.987, 17.716], [6.828, 9.606, 19.691], [1.481, 1.614, 17.744], [5.04, 0.182, 21.94], [10.287, 3.033, 23.948], [8.536, 9.429, 23.526], [6.784, 3.035, 23.95], [1.538, 2.706, 22.137], [1.538, 4.179, 23.526], [8.87, 5.402, 14.234], [3.288, 3.034, 23.95], [3.182, 5.981, 16.419], [4.738, 4.696, 19.932], [6.784, 1.596, 22.425], [10.249, 6.611, 20.393], [5.278, 7.614, 16.65], [8.539, 4.18, 23.525], [6.392, 7.986, 18.646], [4.926, 2.856, 19.302], [5.096, 5.452, 16.187], [10.287, 1.593, 22.424], [5.036, 5.43, 21.939], [5.758, 3.682, 17.004], [0.069, 8.309, 14.02], [1.4, 5.526, 19.877], [0.114, 6.006, 13.706], [1.414, 6.564, 18.153], [9.355, 9.445, 12.93], [0.714, 7.468, 15.715], [7.206, 0.27, 12.132], [9.896, 4.844, 15.94], [2.926, 9.576, 12.662], [8.552, 0.646, 16.109], [7.162, 6.815, 20.108], [8.364, 4.091, 18.066], [5.84, 6.315, 14.449], [5.688, 6.719, 12.456], [5.207, 2.026, 16.006], [3.197, 1.481, 15.091], [4.338, 3.708, 14.867], [7.496, 5.691, 16.092], [1.228, 0.78, 15.976], [10.17, 9.792, 16.286], [8.265, 1.193, 18.021], [8.668, 0.115, 19.783], [7.635, 8.565, 17.162], [5.067, 5.948, 18.369]]}, "structure_after_r2SCAN": {"cell_angstrom": [10.5, 10.5, 29.0], "elements": "O O O O O Si Si O Si Si Si Si O O O O O O Si O O O Si O Si Si O Si Si O O O O O O Si O O O O Si O O O O Si Si Si O O O Si Si Si O O O O O O O Si O O O Si O O Si Si O O Hf O O O Hf Hf O O O O Hf O O Hf O O Hf O Hf O O O Hf O O O O O Hf Hf O O O O O O O Hf O O O O O O O Hf Hf Hf Hf O O O O O Hf O O Hf Hf O O Hf Hf O O Hf Hf O Hf Hf O O Sn Sn O O O O O O Sn Sn O O O Zr Zr O O O Zr O O Zr O O", "tags": "000111011101001011000011101100111010001100010100101011000010011110001111122112112121112111222211122221122222211211121122211122222212112112111221111111111111111111111111", "positions_angstrom": [[0.65, 7.372, 8.5], [7.923, 1.244, 8.729], [8.606, 9.774, 5.716], [2.765, 2.867, 12.818], [1.167, 1.276, 11.351], [8.126, 6.57, 9.78], [7.054, 9.508, 6.158], [6.963, 6.625, 10.869], [8.125, 2.81, 9.072], [5.727, 3.688, 11.01], [3.577, 5.791, 7.091], [7.996, 9.749, 13.041], [9.646, 9.429, 8.023], [1.666, 3.479, 5.164], [8.988, 7.912, 10.013], [0.365, 2.667, 7.262], [8.664, 4.505, 12.396], [2.544, 5.649, 11.102], [6.63, 6.561, 6.894], [2.725, 1.775, 6.785], [2.504, 6.864, 6.491], [7.392, 6.573, 8.338], [1.703, 2.795, 11.566], [0.464, 9.436, 10.307], [9.338, 5.161, 16.639], [6.426, 0.661, 8.466], [5.737, 0.416, 9.913], [9.512, 4.118, 11.054], [10.016, 9.482, 6.455], [9.395, 3.806, 5.391], [9.405, 2.847, 10.053], [0.43, 3.777, 11.817], [4.937, 10.347, 12.552], [0.58, 0.2, 6.272], [7.909, 9.882, 14.738], [1.262, 1.297, 7.275], [8.175, 3.65, 7.704], [7.003, 2.709, 5.464], [6.989, 3.471, 10.022], [4.628, 4.259, 9.973], [0.353, 3.848, 6.115], [1.536, 0.612, 8.704], [5.041, 6.431, 7.182], [5.473, 2.252, 11.724], [3.737, 4.37, 6.345], [2.473, 6.51, 12.476], [5.783, 1.675, 5.774], [3.136, 2.977, 5.78], [9.238, 5.377, 10.04], [4.432, 2.27, 5.047], [7.078, 8.392, 13.048], [7.929, 3.869, 6.117], [3.079, 4.682, 9.918], [1.512, 0.152, 10.222], [6.676, 9.743, 7.731], [6.801, 7.912, 5.989], [5.627, 1.62, 7.408], [6.175, 0.134, 5.332], [3.34, 6.012, 13.768], [0.434, 5.36, 6.732], [0.163, 8.031, 6.038], [10.228, 8.521, 9.215], [2.963, 10.084, 10.586], [5.722, 4.745, 12.202], [3.961, 7.566, 11.987], [0.928, 6.899, 6.945], [2.892, 5.455, 8.522], [7.207, 5.324, 6.007], [5.846, 0.695, 11.52], [3.392, 2.97, 14.343], [2.304, 3.259, 10.124], [1.616, 7.973, 12.431], [2.159, 5.675, 15.349], [2.196, 0.211, 21.565], [10.94, 8.316, 23.575], [3.415, 4.077, 19.346], [9.341, 5.274, 19.502], [3.943, 1.627, 22.049], [3.842, 1.29, 19.931], [9.873, 6.282, 17.678], [7.445, 0.257, 23.52], [2.135, 9.897, 14.006], [10.941, 6.876, 22.052], [7.773, 1.92, 15.015], [5.115, 9.04, 18.648], [7.515, 2.705, 18.254], [5.692, 7.99, 21.762], [10.953, 1.496, 15.26], [5.644, 0.481, 19.308], [2.346, 3.707, 15.298], [5.693, 9.464, 23.15], [9.204, 5.462, 21.566], [3.942, 0.258, 23.521], [9.189, 7.988, 21.764], [7.543, 7.817, 15.168], [2.519, 9.085, 17.03], [9.306, 7.31, 14.03], [7.439, 8.316, 23.578], [5.692, 2.742, 21.758], [7.444, 5.506, 23.521], [5.693, 4.213, 23.149], [2.146, 2.339, 19.301], [7.513, 1.457, 19.907], [10.945, 5.507, 23.525], [3.943, 5.508, 23.523], [3.943, 8.318, 23.576], [9.204, 0.21, 21.566], [2.195, 5.46, 21.566], [10.945, 0.256, 23.523], [3.888, 7.695, 17.709], [10.519, 9.296, 18.734], [9.193, 2.739, 21.763], [0.734, 4.095, 19.331], [3.772, 6.759, 19.677], [10.9, 1.475, 19.933], [2.192, 7.989, 21.765], [7.553, 4.198, 19.672], [0.454, 8.076, 17.284], [3.941, 6.878, 22.05], [7.44, 6.877, 22.052], [2.193, 9.463, 23.151], [6.114, 0.98, 17.301], [7.489, 9.622, 19.308], [2.242, 1.583, 17.543], [5.697, 0.214, 21.565], [10.944, 3.066, 23.573], [9.193, 9.462, 23.151], [7.441, 3.068, 23.574], [2.195, 2.739, 21.761], [2.195, 4.212, 23.15], [9.76, 5.423, 13.757], [3.945, 3.067, 23.575], [3.912, 6.067, 16.319], [5.456, 4.622, 19.59], [7.442, 1.629, 22.05], [10.898, 6.653, 19.994], [5.926, 7.738, 16.477], [9.196, 4.212, 23.15], [7.037, 7.97, 18.359], [5.606, 2.787, 18.946], [5.765, 5.374, 16.005], [10.944, 1.626, 22.049], [5.694, 5.463, 21.564], [6.454, 3.583, 16.653], [0.408, 8.709, 13.948], [2.066, 5.6, 19.477], [1.1, 5.772, 13.28], [1.967, 6.629, 17.688], [9.608, 9.774, 12.866], [1.071, 7.399, 15.358], [7.361, 0.375, 12.071], [10.481, 4.816, 15.548], [3.225, 9.41, 12.382], [9.218, 0.719, 15.709], [7.829, 6.799, 19.78], [9.031, 3.981, 17.668], [6.283, 6.365, 14.328], [5.787, 6.698, 12.425], [5.91, 1.974, 15.592], [3.747, 1.465, 14.984], [4.866, 3.661, 14.686], [8.062, 5.689, 15.78], [2.027, 0.482, 15.927], [10.582, 9.64, 15.844], [8.918, 1.156, 17.641], [9.329, 0.15, 19.435], [8.45, 8.249, 16.932], [5.848, 5.883, 18.081]]}, "run_times": ["melt and quench of 2 cells with the learned potential PET-MAD, 64 runs (168 atoms): 2,034 to 7,077 s each on 4 vCPUs (AMD EPYC, Intel Xeon).", "r²SCAN relaxation, 127 runs (168 atoms): 129 to 1,223 s each on 16 vCPUs (AMD EPYC, Intel Xeon).", "HSE06 single point, 4 runs (168 atoms): 592 to 696 s each on 16 vCPUs (AMD EPYC, Intel Xeon)."]}